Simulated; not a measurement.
{"formula": "Ti4Ge3Si", "space_group": "P2_1/m", "property": "vacancy", "of": {"defect": "Ge vacancy", "site": ["Ge", "2e", 0.8414, 0.25, 0.0261], "charge": 0}, "method": {"name": "r²SCAN supercell, relaxed in a fixed cell", "program": "dft", "known_error": "In 25 pure metals the vacancy's energy was 0.3 eV from the measured one on average and up to 1.1 eV off; no alloy or metallic compound was checked, and of magnetic compounds only two oxides, whose O vacancies were 0.3 and 0.9 eV too high."}, "notes": ["It is in a supercell of 96 atoms that repeats every 10.2 Å.", "An element's sites are numbered in the order in which the structure lists them."], "caution": "Some of these results are doubtful; see the notes after them.", "values": {"formation_energy_with_its_atom_put_in_its_element_eV": 2.19, "the_same_with_no_atom_moved_eV": 2.51, "element_as": "Ge (space group Fd-3m)", "change_of_net_moment_muB": null}, "structure": {"cell": {"a": 5.078, "b": 3.701, "c": 13.306, "beta": 90.22}, "sites": [["Ti", "2e", 0.1244, 0.25, 0.3367], ["Ti", "2e", 0.1334, 0.25, 0.8349], ["Ti", "2e", 0.3629, 0.25, 0.5926], ["Ti", "2e", 0.3672, 0.25, 0.0892], ["Ge", "2e", 0.6518, 0.25, 0.7735], ["Ge", "2e", 0.8376, 0.25, 0.5248], ["Ge", "2e", 0.8414, 0.25, 0.0261], ["Si", "2e", 0.6491, 0.25, 0.2731]], "relaxed_in": "r²SCAN", "starting_structure": "an ordered model of a disordered alloy, made by putting other elements into a structure from the Materials Project or the Crystallography Open Database and relaxing it with the learned potential PET-OMat"}, "ground_state": {"method": "r²SCAN", "program": "dft", "energy_above_hull_meV_per_atom": 32, "magnetic_order": "none"}, "notes_on_the_results": {"notes": ["Of the sites that DFT relaxed, the cheapest is Ge3.", "Relaxing moves the nearest atoms: 2 Ge by 0.23 Å inwards on average; 7 Ti by under 0.01 Å on average.", "A learned potential (PET-OMat) gave DFT its first guesses, and found no other low minimum by pushing the atoms around this vacancy. Also relaxed: Ge2, 0.07 eV higher (its largest move is Ge's 0.20 Å); Ge1, 0.39 eV higher (its largest move is Si's 0.19 Å). Part of that comparison is only on the relaxation's coarser k-points.", "It came out with a moment of 1.4 μB, which isn't settled, since r²SCAN gives false moments to some non-magnetic metals.", "The crystal lies above a mixture that has elemental Ge, so Ge's chemical potential in it may be above the element's, which would raise the energy by as much."]}, "run_times": {"this_property": ["The learned potential PET-OMat, relaxations of a supercell with a vacancy (95 atoms, 3 defect positions): 66 s on 16 vCPUs (AMD EPYC).", "r²SCAN relaxation in a fixed cell, 7 runs (12 k-points): from 1.7 min (95 atoms, 4 steps) to 5.6 min (95 atoms, spin-polarised, 4 steps) on 16 vCPUs (AMD EPYC), summing to 23 min.", "r²SCAN single point, 10 runs: from 23 s (16 atoms, 576 k-points) to 4.9 min (95 atoms, 12 k-points, spin-polarised) on 16 vCPUs (AMD EPYC), summing to 34 min.", "r²SCAN single point (16 atoms, 72 k-points): 18 s on 4 vCPUs (Intel Xeon 6975P-C).", "r²SCAN single point, 2 runs (95 atoms, 96 k-points, spin-polarised): 9.5 to 9.9 min each on 32 vCPUs (AMD EPYC).", "Together these used 26 vCPU-hours.", "Its runs, timed or not, include those on the perfect crystal, but not any shared ones behind its element's energy."]}}